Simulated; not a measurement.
{"formula": "Cu2ZnSiSe2S2", "space_group": "Fmm2", "property": "Seebeck coefficient against doping and temperature", "of": {"carriers": "electrons"}, "method": {"name": "Boltzmann equation at a constant relaxation time, on HSE06's bands with spin–orbit coupling, as our own script fitted them to its levels and r²SCAN's", "program": "The DFT code and BoltzTraP2 26.3.1"}, "notes": ["BoltzTraP2 interpolated the bands from 327 k-points that symmetry leaves distinct, and misses further points near the edges by about 1 meV.", "Each mass is that of one parabolic band with as many electrons and the same conductivity or Seebeck coefficient.", "The values without an axis are for grains of all orientations side by side.", "While one sign of carrier conducts, the coefficient depends on how the relaxation time changes with energy, and not on its length. The second set of values has scattering in proportion to the density of states, which in doped crystals missed measurements by more, nearly always falling short, and sometimes had the wrong sign.", "Doping only moves the Fermi level in the static crystal's bands, which is crude at 10²¹ per cm³. Phonon drag and polarons are left out, and whether the crystal can be so doped or so heated isn't calculated.", "The remaining notes are on the crystal's structure and ground state.", "r²SCAN puts Cu's and Ag's filled d levels too high, so such a compound's gap is typically 0.6 to 1.1 eV too narrow, and can close."], "caution": "Some of these results are doubtful; see the notes after them.", "values": {"net_doping_per_cm3": [1e+18, 1e+19, 1e+20, 1e+21], "seebeck_coefficient_microvolt_per_K": {"300 K": [-290, -119, -42, null], "600 K": [-384, -199, -92, null], "900 K": [-460, -271, -146, null]}, "seebeck_coefficient_with_scattering_by_density_of_states_microvolt_per_K": {"300 K": [-238, -80, 13, null], "600 K": [-324, -140, -1, null], "900 K": [-377, -185, -28, null]}, "seebeck_coefficient_by_axis_microvolt_per_K": {"a": {"300 K": [-291, -121, -46, null], "600 K": [-389, -204, -101, null], "900 K": [-470, -282, -160, null]}, "b": {"300 K": [-288, -117, -38, null], "600 K": [-380, -194, -88, null], "900 K": [-453, -264, -140, null]}, "c": {"300 K": [-290, -119, -40, null], "600 K": [-384, -198, -86, null], "900 K": [-455, -265, -132, null]}}, "conductivity_over_relaxation_time_1e18_per_ohm_m_s": {"300 K": [0.13, 1.3, 9.4, null], "600 K": [0.12, 1.2, 9.1, null], "900 K": [0.11, 1.0, 8.5, null]}, "conductivity_over_relaxation_time_by_axis_1e18_per_ohm_m_s": {"a": {"300 K": [0.14, 1.3, 11, null], "600 K": [0.13, 1.3, 11, null], "900 K": [0.12, 1.2, 10, null]}, "b": {"300 K": [0.14, 1.3, 8.8, null], "600 K": [0.12, 1.2, 8.5, null], "900 K": [0.11, 1.0, 8.0, null]}, "c": {"300 K": [0.12, 1.1, 8.4, null], "600 K": [0.11, 1.0, 7.9, null], "900 K": [0.096, 0.92, 7.2, null]}}, "fermi_level_above_the_conduction_band_bottom_eV": {"300 K": [-0.02, 0.07, 0.31, null], "600 K": [-0.1, 0.04, 0.29, null], "900 K": [-0.21, -0.02, 0.25, null]}, "conductivity_mass_in_electron_masses": {"300 K": [0.21, 0.22, 0.3, null], "600 K": [0.23, 0.24, 0.31, null], "900 K": [0.26, 0.27, 0.33, null]}, "seebeck_mass_in_electron_masses": {"300 K": [0.2, 0.21, 0.3, null], "600 K": [0.21, 0.22, 0.35, null], "900 K": [0.26, 0.27, 0.42, null]}, "highest_power_factor_over_relaxation_time_1e10_W_per_m_K2_s": {"300 K": 4.5, "600 K": 18, "900 K": 39}, "doping_at_that_power_factor_per_cm3": {"300 K": 4e+20, "600 K": 4e+20, "900 K": 5e+20}, "seebeck_coefficient_at_that_power_factor_microvolt_per_K": {"300 K": -40, "600 K": -76, "900 K": -107}, "with_a_coefficient_of_at_least_100_microvolt_per_K": {"highest_power_factor_over_relaxation_time_1e10_W_per_m_K2_s": {"300 K": 1.8, "600 K": 6.1}, "doping_at_that_power_factor_per_cm3": {"300 K": 8e+18, "600 K": 6e+19}, "seebeck_coefficient_at_that_power_factor_microvolt_per_K": {"300 K": -131, "600 K": -100}}, "gap_of_these_bands_eV": 1.97}, "structure": {"cell": {"a": 7.535, "b": 7.652, "c": 10.792}, "sites": [["Cu", "8b", 0.25, 0.25, 0], ["Zn", "4a", 0, 0, 0.2303], ["Si", "4a", 0, 0, 0.7315], ["Se", "8c", 0, 0.2376, 0.8604], ["S", "8d", 0.232, 0, 0.6124]], "relaxed_in": "r²SCAN", "starting_structure": "a calculated one from the Open Quantum Materials Database"}, "ground_state": {"method": "r²SCAN", "program": "dft", "energy_above_hull_meV_per_atom": 14, "magnetic_order": "none"}, "notes_on_the_results": {"notes": ["The bands are r²SCAN's, corrected by a fit to HSE06's own levels at 60 k-points. Near the edges the fit misses a point that is left out of it by about 10 meV, on average.", "The bands have a gap of 1.97 eV, against a gap of 1.21 eV in r²SCAN with spin–orbit coupling.", "Within 0.3 eV of their bottom, the conduction bands have minima at Γ (one valley). Near the valence band's top the fit misses one of HSE06's own levels by 28 meV.", "A null Seebeck coefficient at one doping is where the Fermi level would lie over 0.5 eV beyond the gap, which wasn't calculated.", "The highest power factor is sought among the dopings of 10¹⁷ to 10²¹ per cm³ that give the coefficient the carriers' own sign, and leave the Fermi level within 0.5 eV of the gap. At 300, 600 and 900 K it is still rising at one of those limits. At 300 and 600 K its coefficient is under 100 μV/K in size, so the carriers' own conduction of heat would leave a poor thermoelectric."], "on_the_method": {"known_error": "In our only tests with gaps over 1 eV in r²SCAN, on three oxides and TiCoSb, whose gaps reach 2.2 eV, it fell short of all 14 measured coefficients, typically by a third."}}, "run_times": {"this_property": ["r²SCAN+SOC single point with band energies, 6 runs (8 atoms, 75 k-points): from 13 s (bands at 17 k-points) to 34 s (bands at 113 k-points) on 16 vCPUs, summing to 2.4 min.", "r²SCAN+SOC single point with band energies, 3 runs (8 atoms, 75 k-points): from 28 s (bands at 4 k-points) to 31 s (bands at 10 k-points) on 4 vCPUs (AMD EPYC), summing to 89 s.", "Gaussian-process model of a hybrid's correction to the bands, 4 runs: 2 s each on 4 vCPUs (AMD EPYC), summing to 8 s.", "HSE06+SOC single point with band energies, 3 runs (8 atoms, 3×3×3 k-mesh, light settings): from 2.6 min (bands at 16 k-points) to 3.5 min (bands at 20 k-points) on 16 vCPUs (AMD EPYC), summing to 8.8 min.", "BoltzTraP2, band interpolation and Boltzmann transport (8 atoms, 10 bands, 327 irreducible k-points): 18 s on 4 vCPUs (AMD EPYC).", "BoltzTraP2, band interpolation and search for valleys (8 atoms, 10 bands, 327 irreducible k-points): 17 s on 4 vCPUs (AMD EPYC).", "Together these used 3.1 vCPU-hours."]}}